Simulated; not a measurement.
{"formula": "SrNbAsO6", "space_group": "P312", "property": "band gap under pressure", "method": {"name": "r²SCAN, from cells of slightly less and more volume with the shape and atoms relaxed, at 0 K", "program": "dft", "known_error": "In our tests of r²SCAN on nine mostly stiff crystals without moments, the gap's dE/d ln V was on average 1.0 eV from the measured one and its dE/dP 7 meV per GPa, though a soft crystal's error per GPa can be many times that."}, "notes": ["The remaining notes are on the crystal's structure and ground state.", "The gap in r²SCAN is typically 20 to 30% too narrow, by our tests."], "caution": "Some of these results are doubtful; see the notes after them.", "structure": {"cell": {"a": 5.134, "c": 5.333}, "sites": [["Sr", "1a", 0, 0, 0], ["Nb", "1d", "1/3", "2/3", 0.5], ["As", "1f", "2/3", "1/3", 0.5], ["O", "6l", 0.3944, 0.0215, 0.3022]], "relaxed_in": "r²SCAN", "starting_structure": "a calculated one from the Alexandria database"}, "values": {"gap_slope_with_pressure_meV_per_GPa": 15.2, "gap_slope_with_log_volume_eV": -1.49, "least_direct_gap_slope_with_log_volume_eV": -0.65, "hydrostatic_bulk_modulus_GPa": 98.0}, "ground_state": {"method": "r²SCAN", "program": "dft", "energy_above_hull_meV_per_atom": 71, "band_gap_eV": 2.9, "magnetic_order": "none"}, "notes_on_the_results": {"notes": ["With 2% less and more volume (steps of 0.02 in ln V), and the shape and atoms relaxed, the pressure changes by +2.05 and −1.87 GPa, which is a bulk modulus of 98.0 GPa. Each 1% of volume changes a by 0.16% and c by 0.68%.", "The r²SCAN gap changes by +29 meV when squeezed and by −30 meV when stretched, so dE/d ln V is −1.49 eV and dE/dP is 15.2 meV per GPa.", "The least direct gap changes by +12 meV when squeezed and by −14 meV when stretched, so its dE/d ln V is −0.65 eV and its dE/dP is 6.6 meV per GPa.", "A slope of under 1 eV in the volume is within the method's error, so even its sign is unsure."]}, "run_times": {"this_property": ["r²SCAN relaxation in a fixed cell, 5 runs (9 atoms, 448 k-points): from 7 s (1 step) to 11 s (4 steps) on 16 vCPUs (AMD EPYC), summing to 43 s.", "r²SCAN single point with band energies, 3 runs (9 atoms, 81 k-points, bands at 34 k-points): 10 s each on 4 vCPUs (AMD EPYC), summing to 30 s.", "Together these used 13 vCPU-minutes."]}}